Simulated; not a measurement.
{"formula": "BaCu2S2", "space_group": "Pnma", "property": "effective masses", "method": {"name": "r²SCAN without spin–orbit coupling or phonons, as the bare bands' conductivity masses, averaged over each edge's carriers at 300 K", "program": "The DFT code and BoltzTraP2 26.3.1", "known_error": "In our tests against HSE06 with spin–orbit coupling, r²SCAN's mean masses were 8% off for the electrons of 12 semiconductors and 13% off for the holes of nine, which were mostly too light."}, "notes": ["A carrier's mass is the harmonic mean over directions.", "The distance to the next band is the least at one k-point, among the states within 0.1 eV of the edge.", "Coordinates of k are in the reciprocal axes of the conventional cell.", "The remaining notes are on the crystal's structure and ground state.", "A real form can lie above another if it is made at high pressure or temperature. DFT can also misrank two forms, as r²SCAN puts rutile above anatase, and hcp Co above bcc.", "r²SCAN puts Cu's and Ag's filled d levels too high, so such a compound's gap is typically 0.6 to 1.1 eV too narrow, and can close."], "structure": {"cell": {"a": 9.238, "b": 4.026, "c": 10.356}, "sites": [["Ba", "4c", 0.2394, 0.25, 0.1759], ["Cu", "4c", 0.0567, 0.25, 0.8858], ["Cu", "4c", 0.0828, 0.25, 0.4561], ["S", "4c", 0.3433, 0.25, 0.4586], ["S", "4c", 0.4814, 0.25, 0.8332]], "relaxed_in": "r²SCAN", "starting_structure": "a measured one from the Crystallography Open Database"}, "values": {"electron_mass_mₑ": 0.74, "electron_masses_by_direction_mₑ": {"along b": 0.32, "along a": 1.6, "along c": 3.2}, "electron_density_of_states_mass_mₑ": 1.7, "effective_density_of_conduction_states_at_300_K_per_cm3": 5.4e+19, "conduction_bottom_at": "near k = (0.11, 0, 0)", "distance_to_the_next_conduction_band_eV": 0.0, "hole_mass_mₑ": 0.81, "hole_masses_by_direction_mₑ": {"along b": 0.39, "along c": 1.6, "along a": 2.0}, "hole_density_of_states_mass_mₑ": 0.99, "effective_density_of_valence_states_at_300_K_per_cm3": 2.5e+19, "valence_top_at": "Γ", "distance_to_the_next_valence_band_eV": 0.15}, "ground_state": {"method": "r²SCAN", "program": "dft", "energy_above_hull_meV_per_atom": 9, "magnetic_order": "none"}, "notes_on_the_results": {"notes": ["The remaining notes are on the crystal's structure and ground state.", "The crystal lies 9 meV per atom above another structure of this formula, one from our own calculations in space group P2_1/c."]}, "run_times": {"this_property": ["r²SCAN single point with band energies, 6 runs (20 atoms, 24 k-points): from 10 s (bands at 36 k-points) to 34 s (bands at 320 k-points) on 16 vCPUs (AMD EPYC), summing to 1.8 min.", "r²SCAN single point with band energies (20 atoms, 24 k-points, bands at 1 k-point): 12 s on 4 vCPUs (AMD EPYC).", "BoltzTraP2, band interpolation and Boltzmann transport (20 atoms, 10 bands, 565 irreducible k-points): 12 s on 4 vCPUs (AMD EPYC).", "Together these used 31 vCPU-minutes."]}}